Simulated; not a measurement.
{"formula": "NbBr5", "space_group": "P-1", "property": "an insulator's quasiparticle gap, as photoemission measures it", "method": {"name": "a repeat of G₀W₀, starting from the crystal as relaxed in r²SCAN+rVV10", "program": "VASP 6.6.1", "settings": {"start": "r²SCAN"}, "as_run": ["G₀W₀ was repeated only on a coarser k-mesh and with the smaller bases, with no estimate of the repeat's own error. The corrections for finer meshes and for the largest basis are our DFT code's in both results, and are unchecked."], "by_quantity": ["band gap, least direct gap: G₀W₀ from r²SCAN"], "the_first_calculation_in_general": "One step of many-body perturbation theory corrects a starting functional's band edges for screened exchange and correlation. Excitons, phonons and spin–orbit coupling, which usually lower absorption edges, are left out. Started from r²SCAN it averaged 0.1 eV above 24 simple solids' measured gaps, and started from HSE06 0.3, scattering by 0.2. From r²SCAN, shallow filled d levels left gaps too narrow, by 1.4 eV in CuCl and 0.5 in ZnO, probably partly because our basis is incomplete. Our DFT code calculates the quasiparticle levels. Our own scripts extrapolate them in plane waves and k-points, interpolate the corrections onto the crystal's denser bands, and for heavy atoms may estimate spin–orbit coupling from its effect in r²SCAN."}, "caution": "Some of these results are doubtful; see the notes after them.", "values": {"band_gap_by_G₀W₀_from_r²SCAN_in_eV": 3.0, "least_direct_gap_by_G₀W₀_from_r²SCAN_in_eV": 3.08, "excess_of_the_least_direct_gap_over_the_band_gap_by_G₀W₀_from_r²SCAN_in_eV": 0.08}, "structure": {"cell": {"a": 6.485, "b": 7.067, "c": 9.614, "alpha": 108.93, "beta": 90.89, "gamma": 116.15}, "sites": [["Nb", "2i", 0.1073, 0.2225, 0.2236], ["Br", "2i", 0.0763, 0.8139, 0.5621], ["Br", "2i", 0.1236, 0.6156, 0.8516], ["Br", "2i", 0.2479, 0.1873, 0.9547], ["Br", "2i", 0.3105, 0.0051, 0.2484], ["Br", "2i", 0.4559, 0.5861, 0.3348]], "relaxed_in": "r²SCAN+rVV10", "starting_structure": "a measured one from the Crystallography Open Database"}, "notes_on_the_results": {"notes": ["VASP repeated G₀W₀ from r²SCAN on the ground state's structure, with its own PAW files, on 4 k-points. A band edge lies off that mesh, so the two codes are taken to differ there as they do on it. VASP also repeated the runs that extrapolate the basis, up to a cutoff of 165 eV in the screening, on a coarse mesh. The corrections for finer meshes and higher cutoffs are our DFT code's.", "Band gap by G₀W₀: 3.00 eV with VASP's runs in place of those of our DFT code, against 2.97 from our DFT code alone. The least direct gap is 3.08 eV, against 3.05.", "G₀W₀ was repeated only on a coarser k-mesh and with the smaller bases, with no estimate of the repeat's own error. The corrections for finer meshes and for the largest basis are our DFT code's in both results, and are unchecked."]}, "run_times": {"this_calculation": ["VASP, G₀W₀@r²SCAN quasiparticle energies with their ground state, 2 runs (12 atoms, 4 k-points): 25 min (1,040 bands, 105 eV screening cutoff) and 43 min (976 bands, 100 eV screening cutoff) on 16 vCPUs.", "VASP, G₀W₀@r²SCAN quasiparticle energies with their ground state (12 atoms, 4 k-points, 1,920 bands, 165 eV screening cutoff): 62 min on 60 vCPUs (AMD EPYC).", "Together these used 80 vCPU-hours."]}}